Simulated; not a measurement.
{"formula": "Pd2Pt3Sb2", "space_group": "C2/m", "property": "Mössbauer parameters", "of": {"nucleus": "121Sb"}, "method": {"name": "r²SCAN", "program": "dft", "known_error": "In our tests its isomer shifts missed 16 measured ones by 0.5 mm/s on average, and its quadrupole couplings missed 83 measured ones of various elements, three of them Sb's, by 10% in the median."}, "notes": ["The parameters are for atoms at rest. Velocities are for the γ ray of 37.13 keV. The coupling is eQVzz, for the ground level's tabulated quadrupole moment Q of −543 mb (Stone, IAEA, INDC(NDS)-0833, 2021).", "The isomer shift is against InSb, from the density at the nucleus by a straight line that is fitted to the measured shifts of 16 sites. In our tests that line put InSb itself at +0.47 mm/s, and not at zero. How well it ranks similar crystals hasn't been tested.", "Spin–orbit coupling is left out, which can move the gradients at and beside Pt and Sb. In our tests it moved some heavy elements' by next to nothing, and Bi's in Bi₂Se₃ by over half."], "caution": "The crystal's structure or ground state is in some doubt; see the notes after the results.", "structure": {"cell": {"a": 9.584, "b": 3.758, "c": 7.93, "beta": 118.59}, "sites": [["Pd", "4i", 0.3327, 0, 0.1431], ["Pt", "2a", 0, 0, 0], ["Pt", "4i", 0.0558, 0, 0.374], ["Sb", "4i", 0.2955, 0, 0.7317]], "relaxed_in": "r²SCAN", "starting_structure": "a calculated one from the Alexandria database"}, "values": {"sites": {"Sb": {"isomer_shift_mm_per_s": 1.1, "quadrupole_coupling_mm_per_s": 1.2, "Vzz_1e21_V_per_m2": -2.74, "asymmetry": 0.45, "Vzz_axis": "at 29° to its shortest bond (to Pt)"}}}, "ground_state": {"method": "r²SCAN", "program": "dft", "energy_above_hull_meV_per_atom": 105, "magnetic_order": "none"}, "notes_on_the_results": {"notes": ["By Löwdin's projections, Sb's valence shell holds 1.62 s and 3.22 p electrons, of which the p orbital along the axis of Vzz holds 1.09 electrons, and the two across it 1.06 each on average. These counts move charge from anions to cations, so they compare only between sites with like neighbours, and to about 0.03 electron. In our tests an imbalance of under 0.2 electron followed the gradient poorly. In a few test crystals an s electron was worth about −19 mm/s of shift, and a p electron +1.", "The remaining notes are on the crystal's structure and ground state.", "Started from a learned potential's guess instead, DFT relaxes the crystal into another form, with space group C2/m and 17.76 Å³ per atom, which is 39 meV per atom lower, and which the energy above the hull doesn't count."]}, "run_times": {"this_property": ["r²SCAN single point with electric field gradients, 2 runs (7 atoms): 22 s (1,701 k-points) and 55 s (3,267 k-points) on 16 vCPUs (Intel Xeon).", "r²SCAN single point (7 atoms, 800 k-points): 14 s on 16 vCPUs (Intel Xeon).", "Together these used 24 vCPU-minutes."]}}